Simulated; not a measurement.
{"formula": "La2Bi2O7", "space_group": "Fd-3m", "property": "electric field gradients and quadrupole couplings", "method": {"name": "r²SCAN", "program": "dft", "known_error": "In our tests on 74 crystals, 83 quadrupole couplings of various elements lay typically 10% from the measured ones, and within 25% four times in five, though small ones can be far off."}, "notes": ["The gradients are for atoms at rest. Vzz is the tensor's principal value of largest size. A coupling is the size of eQVzz/h, for the isotope's tabulated quadrupole moment Q (Stone, IAEA, INDC(NDS)-0833, 2021, and for Bi arXiv:2503.19488). A site's number counts its element's sites in the structure's order. The gradients are calculated with harder PAW data than usual, which can change the gradients at elements other than Bi by about a tenth.", "Spin–orbit coupling is left out, which can move the gradients at and beside Bi. In our tests it moved some heavy elements' by next to nothing, and Bi's in Bi₂Se₃ by over half."], "caution": "Some of these results are doubtful; see the notes after them.", "values": {"sites": {"La": {"Vzz_1e21_V_per_m2": -10.7, "asymmetry": 0.0, "isotope": "139La", "quadrupole_coupling_size_MHz": 53.1, "highest_NQR_line_MHz": 11.4}, "Bi": {"Vzz_1e21_V_per_m2": 19.0, "asymmetry": 0.0, "Vzz_axis": "along ⟨111⟩", "isotope": "209Bi", "quadrupole_coupling_size_MHz": 193, "highest_NQR_line_MHz": 32.2}, "O1": {"Vzz_1e21_V_per_m2": 0.0}, "O2": {"Vzz_1e21_V_per_m2": -6.29, "asymmetry": 0.92, "isotope": "17O", "quadrupole_coupling_size_MHz": 3.89, "highest_NQR_line_MHz": 1.04}}}, "structure": {"origin_choice": 2, "cell": {"a": 11.169}, "sites": [["La", "16c", 0, 0, 0], ["Bi", "16d", 0.5, 0.5, 0.5], ["O", "8a", 0.125, 0.125, 0.125], ["O", "48f", 0.409, 0.125, 0.125]], "relaxed_in": "r²SCAN", "starting_structure": "a calculated one from the Materials Project"}, "ground_state": {"method": "r²SCAN", "program": "dft", "energy_above_hull_meV_per_atom": 59, "magnetic_order": "none"}, "notes_on_the_results": {"notes": ["Among the atoms of Bi, Vzz lies along 4 different directions.", "By Löwdin's projections, Bi's p orbital along the axis of Vzz holds 0.55 electrons, and the two across it 0.55 each on average. These counts move charge from anions to cations, so they compare only between sites with like neighbours, and to about 0.03 electron. In our tests an imbalance of under 0.2 electron followed the gradient poorly.", "At La and O2, a coarser mesh of k-points may change the gradient by up to a quarter, or by 0.04 × 10²¹ V/m² where it is small.", "Where the asymmetry is near 1, Vzz's sign and axis say little.", "The remaining notes are on the crystal's structure and ground state.", "Learned potentials relaxed some other structures of this formula and put them higher, and DFT didn't calculate them, so one may still be lower.", "By the formula's charges, its Bi has a partly filled s shell, so in the real crystal those ions may split into two valences and open a gap. In our tests BaBiO₃, SrBiO₃ and BiO₂ were metals with one Bi site, but had gaps in lower forms with two."]}, "run_times": {"this_property": ["r²SCAN single point with electric field gradients (22 atoms, 8×8×8 k-mesh, 800 eV cutoff): 16 s on 16 vCPUs (AMD EPYC).", "r²SCAN single point with electric field gradients (22 atoms, 7×7×7 k-mesh, 800 eV cutoff): 50 s on 4 vCPUs (AMD EPYC).", "r²SCAN single point (22 atoms, 7×7×7 k-mesh): 25 s on 4 vCPUs (AMD EPYC).", "Together these used 9.3 vCPU-minutes."]}}